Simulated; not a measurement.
{"formula": "Mo2NiPd8", "space_group": "C2/m", "property": "magnetic ground state among collinear orders", "method": {"name": "r²SCAN", "program": "dft", "known_error": "On metals of V to Ni other than oxides and halides in our tests, it told rightly whether a magnet has a net moment or is an antiferromagnet in 82 of 96, made strong magnets' net moments 14% too large on average, and gave moments to 13 of 22 that have no magnetic order. Its competing phases and elements may have used any of our builds. Put on one zero, their energies agreed within 0.13 meV per atom in nine of ten, but about one magnetic run in fifty ended in another state."}, "notes": ["The moments are spins alone, and a site's is that within a sphere whose radius is about 0.4 of its atom's shortest bond.", "A label such as Pd4 counts that element's sites, in the structure's order.", "Plain r²SCAN's moments in the antiferromagnetic metals that we tested were about right where the measured ones are large, but 1 to 2 μB too high where those are about 2 μB or less. Plain r²SCAN also gives moments, small or large, to many metals that have no magnetic order."], "caution": "Some of these results are doubtful; see the notes after them.", "structure": {"cell": {"a": 14.104, "b": 3.863, "c": 6.111, "beta": 104.62}, "sites": [["Mo", "4i", 0.2714, 0, 0.373], ["Ni", "2a", 0, 0, 0], ["Pd", "4i", 0.0916, 0, 0.4497], ["Pd", "4i", 0.1813, 0, 0.9123], ["Pd", "4i", 0.3622, 0, 0.8156], ["Pd", "4i", 0.4538, 0, 0.2664]], "relaxed_in": "r²SCAN", "starting_structure": "a calculated one from the Alexandria database"}, "values": {"magnetic_order": "antiferromagnetic", "kind_of_order_is_decided_in_this_method": false, "net_moment_μB_per_formula_unit": 0.0, "site_moments_μB": {"Mo": [0.04, -0.04], "Ni": [1.07, -1.07], "Pd4": [0.08, -0.08]}, "list_of_orders": [{"order": "the ground state's order (spins opposed in none of the Ni–Ni pairs at 3.86 Å, none at 6.11 Å and all at 7.31 Å)", "energy_meV_per_magnetic_atom": -3.2}, {"order": "parallel spins", "energy_meV_per_magnetic_atom": 0}, {"order": "spins opposed in none of the Ni–Ni pairs at 3.86 Å, all at 6.11 Å and none at 7.31 Å", "energy_meV_per_magnetic_atom": 7.8}, {"order": "spins opposed in none of the Ni–Ni pairs at 3.86 Å, all at 6.11 Å and all at 7.31 Å", "energy_meV_per_magnetic_atom": 10.4}, {"order": "spins opposed in all of the Ni–Ni pairs at 3.86 Å, all at 6.11 Å and half at 7.31 Å", "energy_meV_per_magnetic_atom": 17.5}]}, "ground_state": {"method": "r²SCAN", "program": "dft", "energy_above_hull_meV_per_atom": 54}, "notes_on_the_results": {"notes": ["By their coarse meshes of k-points, the list's energies can be several meV off.", "The magnetic order is undecided, since the lowest states are too close to rank with confidence. One of them has a net moment of 1.1 μB per formula unit, and the values are for another. Spins are parallel out to 7.23 Å, and opposed in all of the Ni–Ni pairs at 7.31 Å and in none at 7.73 Å. The spins form alternating (100) layers, 6.8 Å apart.", "This is the lowest state found from eight collinear starts. The list's distances and energies, per Ni, are from rougher runs with fewer k-points, on the structure relaxed from parallel spins. With the full k-points, and relaxed only where that promised a gain, this state lies 3.6 meV per Ni below parallel spins. Relaxing this order promised next to no gain, so its structure is the one to which the parallel start relaxed. The list leaves out further states, from +10.7 up."]}}